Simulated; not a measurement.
{"formula": "C6H4ClNO3", "space_group": "P2_1/c", "property": "spin–orbit splittings at the band edges", "method": {"name": "r²SCAN with spin–orbit coupling", "program": "dft", "known_error": "In our tests on 11 semiconductors with no atom heavier than tellurium, r²SCAN's split-off energies were typically 5% under the measured ones (in Carrier and Wei, arXiv:cond-mat/0403409), while its gaps are usually too narrow, and its spin splittings have had only one test against measurement (Sakano et al., arXiv:1205.3005)."}, "notes": ["The bands, and so the gap, were made self-consistent with spin–orbit coupling, with no atom moved.", "The crystal has an inversion, which with time reversal keeps every level twofold, so no band's spins are split.", "Coordinates of k are in the reciprocal axes of the conventional cell.", "The remaining notes are on the crystal's structure and ground state.", "In a crystal of molecules, the gap in r²SCAN+rVV10 was typically 35 to 45% narrower than by G₀W₀ in our tests."], "values": {"r²SCAN_gap_without_the_coupling_eV": 3.06, "r²SCAN_gap_with_the_coupling_eV": 3.06, "valence_top_at": "Γ", "conduction_bottom_at": "near k = (0.5, 0.42, 0)", "valence_spin_splitting_meV": 0, "valence_spin_splitting_coefficient_α_eV_Å": 0, "conduction_spin_splitting_meV": 0, "conduction_spin_splitting_coefficient_α_eV_Å": 0}, "structure": {"cell": {"a": 5.239, "b": 10.604, "c": 11.501, "beta": 101.56}, "sites": [["C", "4e", 0.0571, 0.189, 0.0525], ["C", "4e", 0.0621, 0.6435, 0.8221], ["C", "4e", 0.0759, 0.1838, 0.5963], ["C", "4e", 0.2262, 0.7274, 0.7769], ["C", "4e", 0.249, 0.6513, 0.3194], ["C", "4e", 0.3781, 0.6792, 0.6916], ["H", "4e", 0.0506, 0.5465, 0.7922], ["H", "4e", 0.1376, 0.5227, 0.4329], ["H", "4e", 0.3741, 0.2253, 0.9012], ["H", "4e", 0.3779, 0.5816, 0.2935], ["O", "4e", 0.1756, 0.1454, 0.9774], ["O", "4e", 0.3713, 0.5689, 0.6609], ["O", "4e", 0.4784, 0.2339, 0.3479], ["N", "4e", 0.1129, 0.614, 0.4009], ["Cl", "4e", 0.2765, 0.0825, 0.5402]], "relaxed_in": "r²SCAN+rVV10", "starting_structure": "a measured one from the Crystallography Open Database"}, "ground_state": {"method": "r²SCAN+rVV10", "program": "dft", "energy_above_hull_meV_per_atom": 218, "magnetic_order": "none"}, "notes_on_the_results": {"notes": ["Without the coupling, neither edge is a threefold level that lies clear of the other bands, so no split-off energy is given.", "The remaining notes are on the crystal's structure and ground state.", "Its volume ends 7% smaller than in the measured structure from which it began. The calculation leaves out thermal and zero-point expansion."]}, "run_times": {"this_property": ["r²SCAN single point, 2 runs (60 atoms): 5 s (20 k-points) and 14 s (72 k-points) on 16 vCPUs (AMD EPYC).", "r²SCAN single point with band energies, 3 runs (60 atoms, 20 k-points): from 11 s (bands at 36 k-points) to 24 s (bands at 69 k-points) on 16 vCPUs, summing to 49 s.", "r²SCAN+SOC single point with band energies (60 atoms, 20 k-points, with a search for the band edges over many further k-points): 21 s on 16 vCPUs (AMD EPYC).", "Together these used 24 vCPU-minutes."]}}